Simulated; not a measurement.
{"formula": "CaAu2F12", "space_group": "P-4m2", "property": "band gap", "method": {"name": "HSE06, without phonons or spin–orbit coupling, but for the values that name the coupling", "program": "dft", "known_error": "In our one test on a compound with trivalent Cu, Ag or Au, the mixed-valent AgO, HSE06's gap was a few tenths of an eV narrower than the measured one, though it often overstates other metals' gaps between d levels."}, "notes": ["If this gap lies between the filled and the empty d levels of Au, excitations within that shell can absorb light far below it.", "The change that spin–orbit coupling makes to the gap is from HSE06 made self-consistent with it.", "The remaining notes are on the crystal's structure and ground state.", "A real form can lie above another if it is made at high pressure or temperature. DFT can also misrank two forms, as r²SCAN puts rutile above anatase, and hcp Co above bcc."], "values": {"band_gap_eV": 3.79, "gap_type": "direct", "valence_top_at": "M", "conduction_bottom_at": "M", "least_direct_gap_eV": 3.79, "band_gap_with_spin_orbit_eV": 3.7, "gap_type_with_spin_orbit": "indirect", "least_direct_gap_with_spin_orbit_eV": 3.8}, "structure": {"cell": {"a": 6.014, "c": 6.466}, "sites": [["Ca", "1a", 0, 0, 0], ["Au", "2g", 0, 0.5, 0.2391], ["F", "2g", 0, 0.5, 0.5315], ["F", "2g", 0, 0.5, 0.9435], ["F", "8l", 0.2066, 0.2579, 0.2282]], "relaxed_in": "r²SCAN+rVV10", "starting_structure": "a calculated one from the Materials Project"}, "ground_state": {"method": "r²SCAN+rVV10", "program": "dft", "energy_above_hull_meV_per_atom": 34, "band_gap_eV": 2.18, "band_gap_with_spin_orbit_eV": 2.08, "magnetic_order": "none"}, "notes_on_the_results": {"notes": ["In hindsight, the test on AgO probably shows no error of HSE06's.", "The remaining notes are on the crystal's structure and ground state.", "The crystal lies 34 meV per atom above another structure of this formula, one built by analogy in space group C2."]}, "run_times": {"this_property": ["HSE06 single point with band energies, 3 runs (15 atoms, bands at 1 k-point): from 15 s (3×3×3 k-mesh) to 79 s (54 k-points) on 16 vCPUs, summing to 2.1 min.", "HSE06+SOC single point with band energies (15 atoms, 3×3×3 k-mesh, bands at 1 k-point): 72 s on 16 vCPUs (AMD EPYC).", "Together these used 54 vCPU-minutes."]}}